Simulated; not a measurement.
{"formula": "PrIn2Cl5", "space_group": "Pnma", "property": "lattice thermal conductivity", "of": {"temperature_K": 600}, "method": {"name": "the phonons' Boltzmann equation with three-phonon, four-phonon and isotope scattering, and wave-like tunnelling between branches, on forces from r²SCAN+rVV10", "program": "Our DFT code, phono3py 4.13 and FourPhonon 1.3, with our own scripts for the force constants", "known_error": "In our tests near 300 K, some in PBEsol, crystals that were too anharmonic for this method or had imaginary modes came out at 0.3 to 4 times the measured value."}, "notes": ["The crystal is taken as perfectly ordered, and any mixing of its elements on one kind of site, as in a solid solution, would usually lower the conductivity, and greatly if their masses differ widely.", "An element's sites are numbered in the order in which the structure lists them.", "Wavevectors q are in the reciprocal axes of the conventional cell.", "Our tests of these vibrations against measurement had no crystal with a partly filled 4f shell in the core.", "The remaining notes are on the crystal's structure and ground state.", "Pr is calculated as trivalent, with its 4f electrons held in the core, so their moment and levels are left out. Its PAW file is pslibrary's, regenerated with an added f projector that was set by agreement with VASP.", "The gap in r²SCAN+rVV10 is usually too narrow, but the 4f levels that are left out, above all Pr's and Tb's, can really lie inside a wide gap, and make the real one narrower still."], "caution": "Some of these results are doubtful; see the notes after them.", "values": {"conductivity_W_per_m_K": null}, "structure": {"cell": {"a": 12.559, "b": 8.832, "c": 7.991}, "sites": [["Pr", "4c", 0.0067, 0.25, 0.0785], ["In", "8d", 0.1703, 0.0091, 0.5572], ["Cl", "4c", 0.0038, 0.25, 0.4306], ["Cl", "4c", 0.1913, 0.25, 0.8875], ["Cl", "4c", 0.2884, 0.25, 0.3415], ["Cl", "8d", 0.0738, 0.5457, 0.1719]], "relaxed_in": "r²SCAN+rVV10", "starting_structure": "a calculated one from the Materials Project"}, "ground_state": {"method": "r²SCAN+rVV10", "program": "our DFT code", "energy_above_hull_meV_per_atom": 12, "magnetic_order_without_4f_moments": "none"}, "notes_on_the_results": {"notes": ["The conductivity isn't settled, since in displacements as large as thermal motion's at 600 K the cubic forces are 33.3% of the harmonic ones, and we trust force constants of the lattice at rest only up to 30%. The fitted force constants give no imaginary phonon.", "Its phonons' widths are on average 32.1% of their frequencies, counting none as over 100%, where we trust this perturbation theory only up to 8%. Without four-phonon scattering, whose calculated rates are unsure once they are so high, the mean width would be 16.9%. The solution itself came to 0.30 W/(m K), as a mean over directions. That and the figures below may be far off, and count as no values. In our tests, crystals that were too anharmonic mostly came out at 0.4 to 0.9 times their measured conductivities, but CuI at 4 times. The force constants were fitted to the forces in 46 randomly displaced supercells, with Born charges found by perturbation theory in our DFT code with r²SCAN.", "By direction, the solution came to 0.26 W/(m K) along a, 0.39 along b and 0.26 along c.", "The heat capacity is 1.48 MJ/(m³ K). In displacements as large as classical thermal motion's, the cubic forces are 33% of the harmonic ones. The strongest bonds set that figure, which says little of a loosely held atom. Over all the modes, most of which carry little heat, the phonons' widths are on average 32.1% of their frequencies, and would be 16.9% without four-phonon scattering. Four-phonon collisions make 41% of the scattering of those that carry the heat.", "Half of the heat is carried by phonons below 26 cm⁻¹, and nine tenths below 182, in a spectrum that reaches 250. Half is carried by free paths of over 0.94 nm, in modes that hold 1.0% of the heat capacity. Half is carried by phonons that are faster than 1.2 km/s, and half by those that live longer than 0.69 ps. These medians follow whichever modes still carry the heat, so more scattering can raise them.", "By frequency, in steps of 25 cm⁻¹ from zero, the shares of the heat are 48, 19, 9, 5, 4, 3, 2, 4 and 4%, with 3% above 225. By branch, counted from the lowest at each wavevector, the first 6 carry 27, 19, 4, 2, 1 and 2%, and the other 90 together 45%.", "These are the 8 modes with the largest shares of the heat on this mesh of 175 wavevectors, each with its number of equivalent wavevectors, its frequency, speed and lifetime, and their joint share: branch 1 at q = (1/5, 1/5, 0), ×4, 15 cm⁻¹, 1.5 km/s, 4.9 ps, 3.4%; branch 1 at q = (1/5, 0, 0), ×2, 7 cm⁻¹, 1.3 km/s, 14 ps, 3.1%; branch 2 at q = (1/5, 1/5, 1/7), ×8, 18 cm⁻¹, 1.5 km/s, 2.5 ps, 3.1%; branch 2 at q = (0, 1/5, 1/7), ×4, 16 cm⁻¹, 1.6 km/s, 3.6 ps, 2.8%; branch 1 at q = (0, 0, 1/7), ×2, 8 cm⁻¹, 1.2 km/s, 12 ps, 2.7%; branch 1 at q = (0, 1/5, 0), ×2, 14 cm⁻¹, 1.8 km/s, 4.0 ps, 2.6%; branch 2 at q = (1/5, 1/5, 0), ×4, 15 cm⁻¹, 1.6 km/s, 2.6 ps, 2.2%; branch 1 at q = (1/5, 1/5, 1/7), ×8, 15 cm⁻¹, 1.3 km/s, 2.5 ps, 2.2%. The modes nearest Γ also stand for the longer waves that the mesh misses, so their shares, and those of the lowest frequencies, depend on the mesh. The four-phonon rates are sampled at random, so the lifetime and share of a mode that is scattered mostly that way can be far off.", "It would be 18% higher without four-phonon scattering, the same with one isotope of each element, and the same by relaxation times, which treat every collision as resisting the flow. Tunnelling between modes gives 80% of it, or 0.24 W/(m K), which is left out of the shares of the heat above. Our own correction for the longest sound waves, which phono3py's mesh samples poorly, gives 3% of the conductivity. In grains of 100 nm, whose walls scatter every phonon, it is 0.30 W/(m K), or 100% as much. That includes 0.24 W/(m K) of tunnelling, which was calculated again with the walls' scattering added to the modes' widths. Of the heat in those grains, tunnelling aside, half is carried below 27 cm⁻¹ and nine tenths below 186, and the lowest three branches carry 49%. With tunnelling, the conductivity within such a grain is 0.26 W/(m K) along a, 0.38 along b and 0.26 along c. Tunnelling isn't calculated again for the mean values without four-phonon scattering and with one isotope of each element, but is held at 0.24 W/(m K).", "By the fitted force constants, the lowest optical mode at Γ is 20 cm⁻¹, with 82% of its kinetic energy on In and 18% on Cl; and the lowest mode of the waves that double the cell, at q = (1/2, 0, 0), is 17 cm⁻¹, moving the atoms mostly along c, with 49% of its kinetic energy on In, 28% on Cl (12% on Cl4) and 23% on Pr. Under 40 cm⁻¹ the fit can be off by tens of cm⁻¹, and can hide a weak instability. A mode can be low because its atoms are heavy, so these shares needn't show which atom is held most loosely.", "At 600 K its phonons are strongly damped. Heat then also shifts their frequencies, which is left out, and can change the value by a third or more. The 4f levels of Pr, which scatter phonons and hold heat in a real crystal, are left out.", "A separate calculation of its harmonic spectrum, by frozen waves, found no imaginary mode at its own wavevectors."]}, "run_times": {"this_property": ["Drawing of randomly displaced supercells: 3 s on 4 vCPUs (AMD EPYC).", "Our DFT code, r²SCAN+rVV10 single point, 50 runs: from 11 s (96 atoms, 1 k-point) to 56 s (160 atoms, 2 k-points) on 16 vCPUs, summing to 22 min.", "Our DFT code, r²SCAN DFPT permittivity and Born charges with their ground state (32 atoms, 24 k-points, 144-point k-mesh for the field's response in a reduced basis): 16 min on 16 vCPUs (AMD EPYC).", "phono3py and FourPhonon, phonon Boltzmann transport with three-phonon scattering and randomly sampled four-phonon processes, after a fit of force constants to given forces (32 atoms, 175 three-phonon q-points): 8.2 min on 16 vCPUs (AMD EPYC).", "Together these used 12 vCPU-hours."]}}